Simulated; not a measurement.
{"material": "amorphous As₁₀Te₉₀", "family": "selector and phase-change alloys", "design": {"base": "Te", "second": "As", "second_percent": 10, "third": null, "third_percent": 0, "fourth": null, "fourth_percent": 0}, "nominal_atomic_percent": {"As": 10.0, "Te": 90.0}, "method": "One cell of this glass, which learned potentials quenched from the melt and DFT then relaxed. One cell's values scatter about the glass's. The melts were cooled under a load, which was chosen to bring six trial glasses near their measured densities. So fast a quench leaves more disorder than a real glass has, and the composition may really crystallise or unmix. VASP then calculated the cells in r²SCAN+rVV10 at one k-point, without spin. A cell counts as relaxed if no force is over 0.15 eV/Å. A learned potential proposes how the ions follow a strain or a field, and directions in which it slides are pinned. That can leave one cell's modulus a fifth too high. The moduli are Voigt's averages, an upper bound. Neighbours are counted within 0.4 Å of the sum of their covalent radii but not across four-membered rings, and their means are over the atoms. The mean bond length averages each kind of bond's median. The formation energy is from the elements' crystals and molecules, whose runs had their own cutoff and k-meshes, with no correction. The electrons' responses are plain r²SCAN's. The spectrum is of independent electrons on a finer mesh, with the empty bands raised by HSE06's shift. Tauc's line is fitted where α is 100,000 to 400,000 per cm. The index is at 1550 nm, from that spectrum alone. The index leaves out the defects' absorption, below the Tauc gap or under 0.25 eV in r²SCAN. A nearly gapless cell's index can be a fifth from the others'.", "check_against_measurements": {"summary": "Against measurements on chalcogenide films and glasses, this method's mean error, and its root-mean-square error in a change, were: density 3% low and 4% (32 cases, and 1 with no value); Young's modulus 14% low and 20% (32 cases); index 7% high and 11% (18 cases); dielectric constant κ 4% high and 24% (8 cases, and 2 with no value); Tauc gap 22% low and 29% (27 cases). Over amorphous materials of all sorts, they were 1% high and 2% for 50 bond lengths, and 1% high and 13% for 53 coordination numbers. Between like materials the Tauc gap did no better than predicting no change. There were too few cases to judge dielectric constant κ. No formation energy or thermal conductivity was compared.", "properties": {"density": {"bar": "met", "least_change_taken_as_resolved": "10%"}, "Young's modulus": {"bar": "missed, with an error in a change of 20%, against a bar of 13% and 44% for predicting no change", "least_change_taken_as_resolved": "22%"}, "refractive index": {"bar": "missed, with an error in a change of 11%, against a bar of 3.5% and 22% for predicting no change", "least_change_taken_as_resolved": "13%"}, "mean bond length": {"bar": "missed, with an error in a change of 2.7% among films, against a bar of 2% and 22% for predicting no change", "least_change_taken_as_resolved": "4%"}, "mean coordination number": {"bar": "missed, with an error in a change of 13% (15% among films), against a bar of 10% and 69% for predicting no change", "least_change_taken_as_resolved": "17%"}}, "failed": {"Tauc gap, between like materials": "an error in a change of 29%, against a bar of 9% and 24% for predicting no change"}}, "atoms_in_the_cell": {"As": 10, "Te": 90}, "density_g_per_cm3": 5.604, "youngs_modulus_gpa": 17.898, "mean_coordination": 2.28, "mean_bond_length_angstrom": 2.785, "formation_energy_ev_per_atom": 0.123, "refractive_index": 4.844, "tauc_gap_ev": 0.485, "bulk_modulus_gpa": 16.014, "shear_modulus_gpa": 6.812, "hse06_gap_between_levels_at_gamma_ev": 0.348, "failures": ["It gave no response to a field. Its gap in r²SCAN is under 0.25 eV, which is too narrow for a finite field."], "structure_from_the_learned_potential": {"cubic_cell_side_angstrom": 15.142, "positions_angstrom": {"As": [[12.757, 6.295, 1.374], [13.624, 7.583, 13.316], [4.665, 7.226, 3.796], [13.361, 8.521, 0.47], [7.827, 12.572, 1.997], [14.664, 9.745, 12.696], [10.241, 12.063, 1.84], [7.951, 10.05, 10.508], [12.764, 2.004, 13.659], [9.63, 9.319, 3.714]], "Te": [[8.905, 6.797, 3.926], [11.208, 13.449, 10.177], [11.465, 10.804, 11.861], [5.815, 7.326, 7.855], [5.767, 7.757, 12.022], [11.225, 7.113, 9.686], [12.183, 9.803, 9.276], [9.74, 12.069, 14.339], [3.93, 1.921, 5.442], [14.787, 6.322, 7.113], [1.949, 8.737, 13.342], [7.591, 3.295, 4.896], [7.435, 13.766, 4.359], [5.325, 2.047, 1.472], [3.314, 14.82, 13.555], [0.771, 8.242, 1.053], [7.25, 0.161, 11.857], [7.23, 10.225, 2.988], [2.912, 2.052, 2.835], [1.069, 5.219, 0.655], [14.428, 14.791, 15.094], [10.919, 3.63, 4.711], [10.616, 0.585, 13.14], [12.19, 4.404, 12.581], [13.647, 12.711, 3.062], [6.193, 9.975, 8.542], [9.735, 3.696, 0.999], [8.998, 12.011, 8.998], [7.109, 6.497, 14.095], [3.545, 12.556, 6.791], [1.058, 2.346, 0.112], [4.388, 12.562, 2.437], [10.14, 6.593, 1.025], [0.295, 0.286, 6.241], [15.058, 9.417, 10.041], [2.464, 5.883, 4.072], [1.093, 2.647, 12.396], [5.731, 14.077, 7.746], [0.844, 9.691, 4.097], [11.257, 1.794, 6.761], [5.449, 5.354, 10.462], [8.481, 0.41, 9.03], [13.867, 3.615, 4.17], [8.678, 6.804, 6.783], [11.085, 8.147, 12.917], [4.298, 14.884, 10.078], [1.876, 2.996, 9.345], [4.542, 5.916, 0.029], [13.426, 0.636, 10.942], [4.239, 8.299, 1.429], [2.981, 13.89, 4.46], [14.969, 13.993, 12.442], [3.905, 4.685, 6.18], [6.586, 11.885, 11.84], [12.543, 3.225, 8.724], [5.14, 2.923, 8.556], [14.599, 6.04, 9.866], [13.874, 12.031, 0.299], [11.596, 6.563, 6.991], [4.131, 9.612, 4.94], [1.874, 11.949, 1.274], [13.196, 9.723, 3.678], [1.696, 0.056, 9.139], [7.92, 2.96, 8.214], [9.198, 0.633, 0.402], [5.911, 14.584, 14.387], [1.518, 5.419, 12.864], [2.965, 8.544, 7.224], [8.494, 9.553, 14.392], [13.212, 14.203, 8.015], [13.04, 6.862, 3.916], [2.674, 12.084, 13.754], [2.95, 8.979, 10.622], [12.989, 12.146, 6.132], [2.315, 5.857, 9.908], [0.658, 12.351, 9.678], [11.224, 14.461, 2.046], [12.347, 2.83, 1.031], [10.413, 3.924, 10.529], [9.001, 0.982, 4.026], [0.666, 10.366, 6.806], [0.09, 3.386, 6.76], [9.446, 9.96, 6.263], [14.283, 0.848, 3.734], [6.477, 4.361, 2.473], [3.377, 11.868, 10.443], [7.516, 2.798, 12.714], [4.859, 3.532, 12.639], [5.882, 10.582, 14.215], [10.212, 12.551, 5.436]]}}, "structure_relaxed_by_dft": {"cubic_cell_side_angstrom": 15.362, "positions_angstrom": {"As": [[12.869, 6.622, 1.545], [13.839, 7.7, 13.62], [4.738, 7.213, 3.965], [13.727, 8.75, 0.549], [8.039, 12.918, 2.058], [15.085, 9.752, 12.956], [10.432, 12.307, 1.774], [8.029, 10.368, 10.448], [12.828, 1.957, 13.867], [9.808, 9.464, 3.672]], "Te": [[8.757, 7.06, 3.894], [11.468, 13.76, 10.284], [11.722, 11.197, 12.091], [6.237, 7.483, 7.982], [5.825, 7.794, 12.096], [11.471, 7.43, 10.092], [12.481, 10.096, 9.562], [9.809, 12.329, 14.514], [3.989, 1.935, 5.396], [14.702, 6.444, 7.385], [2.085, 8.646, 13.519], [7.696, 3.218, 4.978], [7.75, 13.898, 4.519], [5.603, 2.126, 1.411], [3.279, 14.839, 14.081], [0.863, 8.176, 1.132], [7.085, 0.226, 12.438], [7.446, 10.511, 2.963], [3.163, 2.103, 2.731], [1.214, 5.184, 0.491], [14.54, 14.87, 15.045], [11.084, 3.779, 4.859], [10.517, 0.697, 13.571], [12.303, 4.442, 12.905], [13.937, 12.911, 2.899], [6.39, 10.205, 8.385], [10.064, 3.859, 1.17], [9.287, 12.223, 9.019], [7.245, 6.612, 14.186], [3.448, 12.71, 6.606], [0.937, 2.22, 0.059], [4.339, 12.508, 2.423], [10.35, 6.765, 0.899], [0.351, 0.497, 6.197], [0.016, 9.576, 10.224], [2.47, 5.966, 4.294], [0.952, 2.583, 12.601], [5.769, 14.06, 7.681], [0.84, 9.771, 4.079], [11.215, 2.056, 7.066], [5.57, 5.403, 10.564], [8.278, 0.048, 9.102], [13.947, 3.903, 4.384], [8.651, 6.858, 6.694], [11.374, 8.465, 13.115], [4.255, 14.799, 10.005], [1.728, 3.014, 9.454], [4.824, 6.0, 0.101], [13.627, 0.548, 11.089], [4.373, 8.302, 1.575], [3.053, 14.11, 4.293], [14.936, 13.857, 12.412], [3.901, 4.619, 6.287], [6.564, 12.102, 11.826], [12.605, 3.338, 9.056], [4.973, 2.627, 8.67], [14.915, 6.234, 10.221], [13.971, 12.135, 0.19], [11.918, 6.924, 7.309], [4.287, 9.657, 5.064], [1.895, 11.828, 1.195], [13.45, 9.939, 3.784], [1.713, 15.334, 9.189], [7.722, 2.686, 8.552], [9.383, 0.782, 0.742], [5.905, 14.653, 14.809], [1.466, 5.393, 13.01], [2.932, 8.691, 7.29], [8.588, 9.798, 14.497], [13.657, 14.611, 7.941], [12.703, 7.215, 4.151], [2.706, 12.088, 13.876], [2.978, 8.935, 10.777], [13.483, 12.485, 6.134], [2.301, 5.899, 9.864], [0.702, 12.498, 9.676], [11.547, 14.639, 2.16], [12.743, 3.148, 0.924], [10.538, 4.144, 10.84], [9.176, 0.972, 4.262], [0.762, 10.424, 6.888], [0.026, 3.445, 7.085], [9.842, 10.127, 6.235], [14.485, 1.258, 3.788], [6.681, 4.414, 2.583], [3.412, 11.955, 10.549], [7.436, 2.864, 13.143], [4.835, 3.663, 12.649], [5.963, 10.729, 14.201], [10.672, 12.667, 5.501]]}}, "run_times": ["melt and quench on a learned NEP in LAMMPS, and an anneal on PET-MAD-S 1.6, 6 runs (100 atoms): 594 to 821 s each on 4 vCPUs (Intel Xeon).", "r²SCAN+rVV10 relaxation in VASP, 5 runs (100 atoms): 891 to 3,863 s each on 16 vCPUs (AMD EPYC, Intel Xeon).", "a step, with no result, 3 runs: 58 to 136 s each on 16 vCPUs (AMD EPYC, Intel Xeon).", "r²SCAN+rVV10 elastic constants in VASP, 5 runs (100 atoms): 1,072 to 2,353 s each on 16 vCPUs (AMD EPYC, Intel Xeon).", "HSE06 levels in VASP, 3 runs (100 atoms): 235 to 331 s each on 16 vCPUs (Intel Xeon).", "r²SCAN optical spectrum in VASP, 3 runs (100 atoms): 438 to 918 s each on 16 vCPUs (AMD EPYC, Intel Xeon)."]}